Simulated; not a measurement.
{"formula": "FeIn2AlO6", "space_group": "R3", "property": "dielectric response", "method": {"name": "r²SCAN+U (U = 2.5 eV on Fe) finite displacements for the vibrations and the Born charges, by forces and Berry phases, and HSE06 perturbation theory for the electronic permittivity, at 0 K, in its magnetic order and averaged over that order's domains", "program": "dft", "known_error": "In our tests of this method on magnetic insulators in which HSE06 gave a value, most of them with a U, the electronic permittivity was typically 5% from the measured one (12 crystals, whose mean errors reached 10%), and the static one typically 7% (15, many measured at room temperature, whose mean errors reached 21%)."}, "notes": ["Perturbation theory here doesn't take r²SCAN with spin, so the electronic permittivity is HSE06's, on the same structure.", "The indices and the reflectance, at normal incidence, hold well below the gap and above the vibrations, and the polarisability is by Clausius and Mossotti's relation. A single permittivity is a mean over directions, and the single index and the reflectance follow from the mean electronic permittivity. The principal indices are listed lowest first, and the birefringence is their spread.", "Tensors have x along a and y in the plane of a and b, and a Born tensor is that of the atom at its site's listed position, with a row for each direction of the field. An element's sites are numbered in the structure's order.", "The listed frequencies are harmonic, at Γ and transverse, with each degenerate set given once. Stability away from Γ wasn't calculated.", "The static permittivity is for a cell that keeps its shape, so it leaves out any part from a piezoelectric strain.", "The remaining notes are on the crystal's structure and ground state.", "In our tests on oxides, the gap in r²SCAN with a U missed measured ones by 0.5 eV on average, and was about as often too wide as too narrow.", "r²SCAN+U can choose the wrong magnetic order, or give one to a crystal that really has none."], "structure": {"cell": {"a": 5.222, "c": 13.735}, "sites": [["Fe", "3a", 0, 0, 0], ["In", "3a", 0, 0, 0.2173], ["In", "3a", 0, 0, 0.7218], ["Al", "3a", 0, 0, 0.5046], ["O", "9b", 0.0031, 0.3854, 0.77], ["O", "9b", 0.0255, 0.6292, 0.2655]], "relaxed_in": "r²SCAN+U (U = 2.5 eV on Fe)", "starting_structure": "a calculated one from the Alexandria database"}, "values": {"static_permittivity": 14.8, "electronic_permittivity": 4.29, "ionic_permittivity": 10.5, "refractive_index": 2.07, "principal_refractive_indices": [2.022, 2.096, 2.096], "birefringence": 0.075, "reflectance_below_the_gap": 0.122, "electronic_polarisability_Å3_per_formula_unit": 13.5, "static_permittivity_tensor": [[13.5, 0, 0], [0, 13.5, 0], [0, 0, 17.5]], "electronic_permittivity_tensor": [[4.39, 0, 0], [0, 4.39, 0], [0, 0, 4.09]], "born_charges_e": [{"site": "Fe", "mean": 3.56, "tensor": [[3.67, -0.23, 0], [0.23, 3.67, 0], [0, 0, 3.35]]}, {"site": "In1", "mean": 3.41, "tensor": [[3.36, 0.05, 0], [-0.05, 3.36, 0], [0, 0, 3.52]]}, {"site": "In2", "mean": 3.35, "tensor": [[3.51, 0.19, 0], [-0.19, 3.51, 0], [0, 0, 3.03]]}, {"site": "Al", "mean": 3.38, "tensor": [[3.37, -0.13, 0], [0.13, 3.37, 0], [0, 0, 3.39]]}, {"site": "O1", "mean": -2.25, "tensor": [[-2.18, -0.16, 0.42], [-0.21, -2.32, -0.01], [0.48, -0.08, -2.25]]}, {"site": "O2", "mean": -2.32, "tensor": [[-2.38, -0.28, 0.19], [-0.32, -2.38, 0.48], [0.15, 0.64, -2.19]]}], "infrared_active_frequencies_cm-1": [146, 185, 205, 235, 276, 280, 313, 356, 403, 411, 435, 480, 492, 528, 535, 584, 625, 670], "permittivity_that_each_adds": [0.11, 0.08, 1.03, 0.21, 0.96, 2.47, 1.2, 0.51, 0.35, 1.53, 0.08, 1.46, 0.33, 0.11, 0.11, 0.0, 0.0, 0.0], "other_optical_frequencies_cm-1": [], "highest_polar_longitudinal_frequency_cm-1": 701}, "ground_state": {"method": "r²SCAN+U", "program": "dft", "energy_above_hull_meV_per_atom": 60, "magnetic_order": "antiferromagnetic"}, "notes_on_the_results": {"notes": ["Of the 10.5 that the ions add to the mean permittivity, 2.47 comes from the vibration at 280 cm⁻¹ (kinetic energy 47% O and 45% Fe), 1.53 from that at 411 cm⁻¹ (79% O) and 1.46 from that at 480 cm⁻¹ (57% O and 38% Al). The lowest vibration that adds 0.1 or more is at 146 cm⁻¹ (85% In and 11% Fe), and adds 0.11. The polar vibrations' mean frequency, weighted by what each adds and taken over inverse squares, is 301 cm⁻¹.", "The lowest optical vibration's kinetic energy is 85% In and 11% Fe, and the highest one's 98% O.", "For comparison, the crystal was relaxed again and calculated wholly in PBEsol, with a U of 3.5 eV on Fe. Its volume there is 0.1% larger. Its gap on the k-mesh is then 2.09 eV. That gives a mean electronic permittivity of 5.24 and a static one of 16.5, with the lowest vibration at 139 cm⁻¹. That relaxation, and any run in PBEsol with phonons or Berry phases, count in this record's times, but not in its values."]}, "run_times": {"this_property": ["r²SCAN+U finite-difference Γ-point phonons with their ground state (20 atoms, 72 k-points, spin-polarised): 7.3 min on 16 vCPUs (AMD EPYC).", "r²SCAN+U single point with Berry-phase polarisation, 61 runs (20 atoms, 144 k-points, spin-polarised): 18 to 95 s each on 16 vCPUs, summing to 31 min.", "HSE06 single point (20 atoms, 24 k-points, spin-polarised): 69 s on 16 vCPUs (Intel Xeon).", "HSE06 DFPT permittivity and Born charges with their ground state (20 atoms, 24 k-points, further k-points of its own for the field's response, spin-polarised): 12 min on 32 vCPUs (Intel Xeon).", "PBEsol+U single point (20 atoms, 48 k-points, spin-polarised): 15 s on 4 vCPUs (AMD EPYC).", "PBEsol+U single point (20 atoms, 192 k-points, spin-polarised): 35 s on 16 vCPUs (AMD EPYC).", "PBEsol+U relaxation (20 atoms, 48 k-points, spin-polarised, 5 steps): 14 s on 16 vCPUs (AMD EPYC).", "PBEsol+U single point with band energies, 3 runs (20 atoms, 192 k-points, spin-polarised): from 31 s (bands at 15 k-points) to 64 s (bands at 155 k-points) on 16 vCPUs (AMD EPYC), summing to 2.2 min.", "PBEsol+U DFPT Γ-point phonons, permittivity and Born charges with their ground state (20 atoms, 72 k-points, further k-points of its own for the field's response, spin-polarised): 3.8 min on 16 vCPUs (AMD EPYC).", "Together these used 19 vCPU-hours."]}}